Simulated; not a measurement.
{"formula": "SrAg2Al", "space_group": "R-3m", "property": "plasma frequency and Fermi velocity", "method": {"name": "r²SCAN", "program": "The DFT code and BoltzTraP2 26.3.1", "known_error": "In our tests on 28 metals, its plasma frequencies missed the measured ones by 13% in the median and were mostly too high, most of all in the magnets Fe and FeSn, at 1.7 and 2.6 times the measured."}, "notes": ["BoltzTraP2 interpolated the bands from 550 irreducible k-points. The sums over the Fermi surface are at 300 K, without spin–orbit coupling. The plasma frequency is Drude's, unscreened. All electrons are taken to have one mean free path λ, which isn't calculated. Correlations that make electrons heavier are left out."], "structure": {"cell": {"a": 4.583, "c": 16.285}, "sites": [["Sr", "3a", 0, 0, 0], ["Ag", "6c", 0, 0, 0.1975], ["Al", "3b", 0, 0, 0.5]], "relaxed_in": "r²SCAN", "starting_structure": "a calculated one from the Alexandria database"}, "values": {"plasma_frequency_eV": 5.95, "rms_fermi_velocity_1e5_m_per_s": 8.5, "resistivity_times_mean_free_path_1e-16_ohm_m2": 12.8, "lowest_plasma_frequency_eV": 3.01, "highest_plasma_frequency_eV": 6.97, "resistivity_times_mean_free_path_along_best_axis_1e-16_ohm_m2": 9.72, "resistivity_times_mean_free_path_along_worst_axis_1e-16_ohm_m2": 34.2}, "ground_state": {"method": "r²SCAN", "program": "dft", "energy_above_hull_meV_per_atom": 35, "magnetic_order": "none"}, "notes_on_the_results": {"notes": ["The plasma frequency is 6.97 eV in the ab plane and 3.01 along c, with a root mean square of 5.95. On their own k-mesh, these sums have 0.46 states per eV and atom at the Fermi level.", "The resistivity times λ is 9.72 × 10⁻¹⁶ Ω m² in the ab plane and 34.2 along c, with a harmonic mean of 12.8."]}, "run_times": {"this_property": ["r²SCAN single point with band energies, 4 runs (4 atoms, 675 k-points): from 10 s (bands at 80 k-points) to 24 s (bands at 320 k-points) on 4 vCPUs (AMD EPYC), summing to 71 s.", "r²SCAN single point with band energies (4 atoms, 675 k-points, bands at 550 k-points): 8 s on 16 vCPUs (AMD EPYC).", "BoltzTraP2, band interpolation and Boltzmann transport, 3 runs (4 atoms, 3 bands): from 9 s (80 irreducible k-points) to 9 s (550 irreducible k-points) on 4 vCPUs (Intel Xeon), summing to 27 s.", "Together these used 8.7 vCPU-minutes."]}}